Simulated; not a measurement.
{"step": "SiH3CH3* → SiH2CH3* + H*", "covered_by": "CH3O*, 12 in the cell, or 7.8 a nm²", "face": "NbSi₂(10-12)", "about": "Part of a network of reactions for the thermal atomic layer deposition of NbSi2 on itself. The slab was cut from the crystal at rev-vdW-DF2's lattice (a = 4.810, c = 6.607 Å), and is 7.6 Å thick, with its lowest 52% of atoms held and Si outermost. In rev-vdW-DF2 it had the lowest surface energy, by only 1 to 3%, of 24 endings of 6 low-index faces that aren't polar, each in its smallest cell, at chemical potentials midway between those of the film's equilibria with its two neighbouring solids. In rev-vdW-DF2's tests of this slab with Cl, CO and an adatom, a finer k-mesh than the energies' moved an energy of adsorption by up to 0.006 eV (0.5%), a wider cell (where the site was the same) by 0.01 eV (1.0%), and more held layers by 0.03 eV (2.5%), where the percentages are of those energies' mean size.", "method": "Plane-wave PAW DFT in our DFT code. rev-vdW-DF2 made the structures and vibrations, from starts that learned potentials proposed, and r²SCAN+rVV10, optB88-vdW and RPBE are single points on those structures. optB88-vdW is close kin to rev-vdW-DF2, so their agreement shows little. RPBE has no dispersion, so it binds large fragments too weakly, to the slab and to each other. A star marks what is adsorbed. Energies are electronic, with no zero-point energy unless they say so. PET-MAD ran with D3 dispersion. The slab is Nb27Si60, with its lowest 45 atoms held, in a cell of 1.53 nm² by 25 Å, with a dipole correction. Its k-mesh is 2×2 shifted for structures and 3×3 shifted for energies, which are extrapolated from a Gaussian smearing of 0.2 eV. Each energy had a search for lower electronic states. rev-vdW-DF2's also tested for a magnet, and the other methods have spin only where it found one. In a bond or a structure the slab's atoms are marked (s) and the layer's (l), and z is from the slab's highest atom under the layer alone. Atoms count as bonded within 1.22 times the sum of their covalent radii plus 0.1 Å, and hollows of different stacking aren't told apart. Wavenumbers are with the slab held still, so by the reduced mass the stretch of a bond to one of its atoms is too low, by up to about half where that atom is much the lighter. The layer is held still too, so the stretch of a heavy atom's bond to one of its light atoms can be several times too low. The layer's copies are spectators, and whatever the equation names is added to them. Every structure has that same count, which stay whole on the slab but are arranged anew, and its energy is taken against the layer alone, as its own search arranged it, which needn't be the lowest way. What is added can squeeze the spectators into the rest of a small cell, which can cost more than on a wide face at this coverage. Only a metal atom that is added, bare or in a complex, may bond to spectators, and not if one of its ligands is their like. Any other bond to one counts as another species, and so as another step. Whether such a layer would form, or last at a process's temperature, isn't tested here. Each reactant and product is at its lowest found, in a cell of its own with the whole layer. But SiH3CH3* was sought by landing the free molecule, so a lower form may lie behind a barrier. A path may pass through such a form, and the values still count from the given one.", "the_layer_alone_in_rev-vdW-DF2": {"copies_by_their_bonds": {"O to 1 Nb and 1 Si": 9, "O to 1 Si": 3}, "it_rebuilds_the_face": "It moves atoms of the slab by up to about 1.1 Å."}, "search": "The learned potential PET-MAD began 18 scans and 40 guesses with the bonds half made, tried tops in 64 further arrangements of the spectators, and refined the lowest. DFT tried 4 of its lowest paths, and a lower one may exist. Moves between sites, of the spectators too, are taken to be faster than the step.", "known_errors": ["Against 15 barriers of small molecules on Ru, Rh, Ir and NiAl, derived from measurements (three are those of functionals that match molecular beams, one of them RPBE), the mean absolute error was 0.41 eV (46% of the mean size) in rev-vdW-DF2, 0.50 (55%) in r²SCAN+rVV10, 0.35 (39%) in optB88-vdW and 0.16 (18%) in RPBE. On average rev-vdW-DF2 put the 7 from the gas 0.56 eV (77%) too low, the 5 splittings on the surface 0.29 eV (31%) too low and the 3 recombinations 0.28 eV (22%) too high. In rev-vdW-DF2, 29 differences between them of over 0.2 eV (0.87 on average) were 58% off, and 86% had the right sign. So rev-vdW-DF2 missed our pass mark (0.2 eV and 25%, with differences under 50% off and 85% right in sign). RPBE met it. Trends between faces are barely tested. No measured case had a halogen, a precursor or a large ligand, or was on Mo or a silicide.", "That check is of clean faces. Among spectators only two values were checked, water's binding among O on Ru and CO's barrier to burning among O on Rh (with 0.44 of a layer, against the measured 0.5), and the mean absolute error was 0.18 eV (20% of the mean size) in rev-vdW-DF2, 0.33 (37%) in r²SCAN+rVV10, 0.18 (21%) in optB88-vdW and 0.27 (30%) in RPBE. These are too few for a pass.", "A lower arrangement may exist. A fragment that is no step's reactant has seldom had such a start.", "Of 161 random states and tops on covered faces, a search twice as long from another seed found one lower by over 0.1 eV for 29 (18%), by 1.12 eV at most, and only a higher one for 25. It found one for 1 of the 2 that had none.", "In 14 random cases with no spin in the narrower cells, VASP's r²SCAN+rVV10 gave the saddles' heights over their two ends within 0.008 eV of this program's on average (1.0% of their mean size), and 0.04 eV at worst."], "outcome": "On the lowest proposed path DFT found no saddle, and its start relaxed straight to the products. The top is no stationary point: DFT relaxed it with its reacting coordinates held where PET-MAD's path was highest, and with springs on any other bond within the adsorbate that was about to part.", "top_above_the_reactants_eV": {"covered": {"rev-vdW-DF2": 1.14, "r²SCAN+rVV10": 1.22, "optB88-vdW": 1.3, "RPBE": 2.13, "range": "0.99 eV, 68% of their mean size (0.16 eV without RPBE)"}, "clean": {"rev-vdW-DF2": 0.03, "r²SCAN+rVV10": 0.03, "optB88-vdW": 0.05, "RPBE": 0.04}}, "top_above_the_free_molecule_eV": {"covered": {"rev-vdW-DF2": 0.89, "r²SCAN+rVV10": 0.95, "optB88-vdW": 0.95, "RPBE": 2.28, "range": "1.39 eV, 110% of their mean size (0.06 eV without RPBE)", "signs": "agree"}, "clean": {"rev-vdW-DF2": -0.82, "r²SCAN+rVV10": -0.88, "optB88-vdW": -0.65, "RPBE": -0.06}}, "top_above_the_products_eV": {"covered": {"rev-vdW-DF2": 0.7, "r²SCAN+rVV10": 0.86, "optB88-vdW": 0.6, "RPBE": 0.68, "range": "0.26 eV, 37% of their mean size (0.26 eV without RPBE)"}, "clean": {"rev-vdW-DF2": 0.72, "r²SCAN+rVV10": 0.81, "optB88-vdW": 0.65, "RPBE": 0.65}}, "reaction_energy_eV": {"covered": {"rev-vdW-DF2": 0.44, "r²SCAN+rVV10": 0.36, "optB88-vdW": 0.69, "RPBE": 1.45, "range": "1.09 eV, 148% of their mean size (0.33 eV without RPBE)", "signs": "agree"}, "clean": {"rev-vdW-DF2": -0.69, "r²SCAN+rVV10": -0.78, "optB88-vdW": -0.6, "RPBE": -0.62}}, "entrance": {"about": "A rough estimate of what it costs to get through the layer. PET-MAD pressed the molecule through the layer onto the slab and lifted it off in several ways, and DFT relaxed only the highest point of the lowest one or two, with the height of its centre held and springs that keep its bonds from stretching far, which can raise it. A point whose layer then moved by over 0.8 Å is passed over, so the easiest way in may be lower. It lay 3.0 Å from the slab. That is no saddle, it includes any rearranging of the layer, and the factor has no entropy. In rev-vdW-DF2 it takes 0.6 eV/Å to hold it there, so it's on a steep slope, and the top lies elsewhere. The layer moved by up to 0.6 Å in that relaxation, so a point further in may lie higher.", "above_the_free_molecule_eV": {"rev-vdW-DF2": 0.53, "r²SCAN+rVV10": 0.42, "optB88-vdW": 0.43, "RPBE": 1.5, "range": "1.08 eV, 150% of their mean size (0.11 eV without RPBE)", "signs": "agree"}, "°C": [200, 300, 400], "log10_Boltzmann_factor": {"rev-vdW-DF2": [-5.7, -4.7, -4.0], "r²SCAN+rVV10": [-4.5, -3.7, -3.2], "optB88-vdW": [-4.6, -3.8, -3.2], "RPBE": [-16.0, -13.2, -11.3], "range": [11.5, 9.5, 8.1], "range_without_RPBE": [1.2, 1.0, 0.8]}}, "rates": {"about": "By transition-state theory, at kT/h over the highest in free energy of the top and the two sides, with no tunnelling, diffusion or count of equivalent paths. Where two fragments meet, a constant is per site, and is to be multiplied by both coverages. The adsorbate's atoms vibrate harmonically on a rigid slab, with imaginary modes and those under 50 cm⁻¹ raised to that, which understates the entropy of what is loosely bound. They leave out the layer's own vibrations and the entropy of its arrangements.", "°C": [200, 300, 400], "forward": {"rev-vdW-DF2_zero_point_change_to_the_top_eV": -0.04, "rev-vdW-DF2_prefactor_over_the_top_at_300_°C_per_s": "2.3e+10", "log10_rate_constant_per_s": {"rev-vdW-DF2": [-1.3, 0.7, 2.1], "r²SCAN+rVV10": [-2.1, 0.0, 1.5], "optB88-vdW": [-3.0, -0.7, 0.9], "RPBE": [-11.9, -8.1, -5.3], "range": [10.6, 8.8, 7.4], "range_without_RPBE": [1.7, 1.4, 1.2]}}, "backward": {"rev-vdW-DF2_zero_point_change_to_the_top_eV": -0.03, "rev-vdW-DF2_prefactor_over_the_top_at_300_°C_per_s": "1.6e+13", "log10_rate_constant_per_s": {"rev-vdW-DF2": [6.0, 7.3, 8.2], "r²SCAN+rVV10": [4.3, 5.9, 7.1], "optB88-vdW": [7.1, 8.2, 9.0], "RPBE": [6.2, 7.5, 8.4], "range": [2.8, 2.3, 1.9], "range_without_RPBE": [2.8, 2.3, 1.9]}}, "from_the_gas": {"about": "Of an ideal gas that is trapped at every collision, and then either leaves or takes this step, on 15 sites a nm². It assumes a free way to where the path begins, which may be a ready hole in the layer, so the real chance may be orders of magnitude lower, as by the entrance's factor.", "collisions_per_site_and_s_at_10_Pa": [12000.0, 11000.0, 10000.0], "log10_chance_per_collision_if_the_way_in_is_free": {"rev-vdW-DF2": [-14.2, -12.4, -11.2], "r²SCAN+rVV10": [-14.8, -13.0, -11.6], "optB88-vdW": [-14.8, -12.9, -11.6], "RPBE": [-29.0, -24.6, -21.5], "range": [14.8, 12.2, 10.3], "range_without_RPBE": [0.6, 0.6, 0.4]}}}, "in_rev-vdW-DF2": {"apart": {"SiH3CH3*": "it lies clear of the slab", "SiH2CH3*": "Si to 2 Nb and 1 Si; H to 1 Nb", "H*": "H to 1 Nb and 1 Si"}, "along_the_path": {"top": {"eV_against_the_top_on_the_structures_mesh": 0.0, "parting_Si5–H8_Å": 2.11, "bonded": "Si to 2 Nb and 2 Si; H to 1 Nb (×2)"}, "after": {"eV_against_the_top_on_the_structures_mesh": -0.06, "parting_Si5–H8_Å": 2.6, "bonded": "Si to 2 Nb and 1 Si; H to 1 Nb; H to 1 Nb and 1 Si"}}, "at_the_top": {"bonds_to_the_slab_Å": {"Si5–Nb(s)": [2.55, 3.0], "Si5–Si(s)": [2.67, 2.92], "H7–Nb(s)": [1.97], "H8–Nb(s)": [1.83]}, "own_bonds_Å": {"C1–H2": 1.1, "C1–H3": 1.09, "C1–H4": 1.1, "C1–Si5": 1.9, "Si5–H6": 1.5, "Si5–H7": 1.62}, "bader_charge_e": -0.62, "bader_charges_e": {"C1": -0.69, "H2": 0.04, "H3": 0.02, "H4": -0.02, "Si5": 1.68, "H6": -0.67, "H7": -0.61, "H8": -0.38}, "work_function_eV": {"the_layer_alone": 2.75, "with_it": 3.09}, "wavenumbers_cm-1": "161i 137 166 179 199 252 291 495 566 653 704 766 790 931 1208 1270 1398 1405 1563 1667 2120 2935 3010 3085", "to_the_nearest_spectators_Å": ["H6–H(l) 1.77", "H3–H(l) 1.89", "H2–O(l) 2.35"], "structure_Å": "C1 0.00 0.00 2.02; H2 -0.50 0.98 1.98; H3 -0.75 -0.78 1.87; H4 0.46 -0.12 3.01; Si5 1.33 0.05 0.66; H6 2.47 0.42 1.56; H7 1.79 -1.49 0.50; H8 0.96 1.97 -0.14; Nb(s) 1.28 1.05 -1.69; Nb(s) 2.68 -1.85 -1.22; Si(s) -1.09 -0.04 -0.99; Si(s) 3.61 0.47 -0.67; H(l) 3.66 1.45 2.36; H(l) -1.87 -2.30 1.85; O(l) -2.42 2.24 1.51"}}, "notes": ["SiH3CH3* is bound differently on the clean face (Si to 2 Nb and 1 Si; H to 1 Nb (×2)), so the two faces' values are of unlike states.", "In RPBE the reactant lies above the free molecule at this structure, so barriers and rates from that state mean little there."], "doubts": ["Some of these results are doubtful; see the notes after them."], "notes_on_the_results": {"doubts": ["SiH3CH3*, with the layer, moves an atom of the slab by about 1.07 Å, so it doesn't simply lie on the face as that was cut.", "In rev-vdW-DF2 2 of 5 starts of SiH3CH3* didn't stay as they were. The lowest of those became SiH2CH3* + H*, 1.03 eV above the given state, which may be short-lived.", "SiH2CH3*, with the layer, moves an atom of the slab by about 1.05 Å, so it doesn't simply lie on the face as that was cut.", "In rev-vdW-DF2 1 of 5 starts of SiH2CH3* didn't stay as they were. The lowest of those became SiHCH3* + H*, 0.12 eV below the given state, which may be short-lived.", "H*, with the layer, moves an atom of the slab by about 1.09 Å, so it doesn't simply lie on the face as that was cut.", "The top, with the layer, moves an atom of the slab by about 1.11 Å, so it doesn't simply lie on the face as that was cut."]}, "run_times": ["a search for a fragment's layers with the learned potential PET-MAD (197 atoms): 9,747 s on 16 vCPUs (AMD EPYC).", "anneals by molecular dynamics, and relaxations with a learned potential, and not DFT (147 atoms): 68 s on one shared H100.", "relaxations with a learned potential, and not DFT (147 atoms): 2 s on one shared H100.", "rev-vdW-DF2 relaxation of a slab in our DFT code, 5 runs (147 atoms): 166 to 1,105 s each on 16 vCPUs (AMD EPYC, Intel Xeon).", "rev-vdW-DF2 single point on a slab in our DFT code, with a search for lower electronic states, 3 runs (147 to 155 atoms): 52 to 472 s each on 16 vCPUs (AMD EPYC, Intel Xeon).", "a search for a fragment's poses with the learned potential PET-MAD (95 atoms): 298 s on 16 vCPUs (Intel Xeon).", "a search for a step's saddles with the learned potential PET-MAD, 2 runs (95 to 155 atoms): 639 to 1,665 s each on 16 vCPUs (AMD EPYC).", "a search for a fragment's poses among spectators with the learned potential PET-MAD (155 atoms): 2,859 s on 16 vCPUs (AMD EPYC).", "rev-vdW-DF2 search for a saddle and its ends in our DFT code, with the learned potential PET-MAD choosing the steps (155 atoms): 2,133 s on 16 vCPUs (AMD EPYC).", "r²SCAN+rVV10 single point on a slab in our DFT code, with a search for lower electronic states, 2 runs (147 to 155 atoms): 316 to 360 s each on 16 vCPUs (AMD EPYC, Intel Xeon).", "optB88-vdW single point on a slab in our DFT code, with a search for lower electronic states, 2 runs (147 to 155 atoms): 71 to 86 s each on 16 vCPUs (AMD EPYC).", "RPBE single point on a slab in our DFT code, with a search for lower electronic states, 2 runs (147 to 155 atoms): 70 to 90 s each on 16 vCPUs (AMD EPYC, Intel Xeon).", "rev-vdW-DF2 force constants of an adsorbate by finite differences in our DFT code, 2 runs (155 atoms): 465 to 817 s each on 16 vCPUs (AMD EPYC, Intel Xeon)."]}